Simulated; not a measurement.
{"formula": "Sc2Pd5Au5", "space_group": "C2/m", "property": "relaxed structure and formation energy", "method": {"name": "r²SCAN", "program": "dft", "known_error": "On alloys and other crystals with few anions or none in our tests, it missed measured formation enthalpies by 0.05 eV per atom and volumes by 1.5% on average. Its competing phases and elements may have used any of our builds. Put on one zero, their energies agreed within 0.13 meV per atom in nine of ten, but about one magnetic run in fifty ended in another state."}, "notes": ["A learned potential took the relaxation's first steps, and DFT finished it. No distortion of lower symmetry was looked for, except any that an order of spins or orbitals brings, so the crystal may be unstable against one.", "The values with spin–orbit coupling rest on a further run, with no atom moved. All the others leave it out.", "The hull is built from a list of measured and predicted phases of these elements, in the same method. Most of those were relaxed by a learned potential and then loosely by DFT, which in a few left the potential's cell as it was.", "In our tests the cohesive energies of 22 transition metals missed by 0.4 eV per atom on average, and a compound carries its elements' errors in proportion.", "The states at the Fermi level are averaged over about 0.1 eV.", "A label such as Pd1 counts that element's sites, in the structure's order.", "The formation energy is relative to hcp Sc (ferromagnetic in r²SCAN, unlike the real metal; the moments lower that metal by about 40 meV per Sc atom), fcc Pd (ferromagnetic in r²SCAN, unlike the real metal; the moments lower that metal by about 10 meV per Pd atom) and fcc Au.", "Our list of phases has no other structure of this formula, so none was compared."], "structure": {"cell": {"a": 12.283, "b": 3.95, "c": 9.12, "beta": 116.3}, "sites": [["Sc", "4i", 0.4174, 0, 0.7444], ["Pd", "2a", 0, 0, 0], ["Pd", "4i", 0.0773, 0, 0.7478], ["Pd", "4i", 0.165, 0, 0.4992], ["Au", "2d", 0, 0.5, 0.5], ["Au", "4i", 0.2475, 0, 0.2535], ["Au", "4i", 0.336, 0, 0.003]], "relaxed_in": "r²SCAN", "before_relaxation": {"source": "a calculated one from the Alexandria database", "space_group": "C2/m", "cell": {"a": 12.345, "b": 4.012, "c": 9.181, "beta": 116.44}, "sites": [["Sc", "4i", 0.4172, 0, 0.7443], ["Pd", "2a", 0, 0, 0], ["Pd", "4i", 0.0775, 0, 0.7482], ["Pd", "4i", 0.1654, 0, 0.4996], ["Au", "2d", 0, 0.5, 0.5], ["Au", "4i", 0.2477, 0, 0.2534], ["Au", "4i", 0.336, 0, 0.0026]]}}, "values": {"formation_energy_eV_per_atom": -0.608, "energy_above_hull_meV_per_atom": 12, "cohesive_energy_eV_per_atom": 4.41, "band_gap_eV": 0.0, "states_at_fermi_level_per_eV_per_atom": 0.3, "unenhanced_sommerfeld_coefficient_mJ_per_K2_per_mol_of_atoms": 0.7, "density_g_per_cm3": 13.45, "volume_Å3_per_atom": 16.53, "magnetic_order": "none", "formation_energy_with_spin_orbit_eV_per_atom": -0.615, "band_gap_with_spin_orbit_eV": 0.0, "states_at_fermi_level_with_spin_orbit_per_eV_per_atom": 0.31, "dimensions_of_bonding": 3, "is_polar": false, "nearest_neighbours_Å": {"Sc–Pd": 2.78, "Pd–Au": 2.83, "Sc–Au": 2.83}, "neighbours": {"Sc": "7 Pd at 2.78 to 2.91 Å and 5 Au at 2.83 to 2.94 Å [cuboctahedron]", "Pd1": "6 Au (4 at 2.83 and 2 at 2.89 Å), 2 Pd at 2.85 Å and 4 Sc at 2.88 Å [cuboctahedron]", "Pd2": "2 Sc at 2.78 Å, 3 Pd (1 at 2.83, 1 at 2.85 and 1 at 2.91 Å) and 7 Au at 2.83 to 2.99 Å [cuboctahedron]", "Pd3": "3 Sc (2 at 2.80 and 1 at 2.91 Å), 5 Au (4 at 2.83 and 1 at 2.84 Å) and 4 Pd (1 at 2.83, 2 at 2.87 and 1 at 2.91 Å) [cuboctahedron]", "Au1": "2 Sc at 2.83 Å, 8 Pd at 2.83 Å and 2 Au at 2.91 Å [cuboctahedron]", "Au2": "6 Pd at 2.83 to 2.92 Å, 2 Sc at 2.84 Å and 4 Au (2 at 2.88, 1 at 2.91 and 1 at 2.93 Å) [cuboctahedron]", "Au3": "5 Pd (2 at 2.83, 2 at 2.84 and 1 at 2.99 Å), 5 Au (4 at 2.88 and 1 at 2.93 Å) and 2 Sc at 2.88 and 2.94 Å [cuboctahedron]"}, "shortest_distances_of_other_pairs_Å": {"Sc–Sc": 3.95}, "lowest_mixture_of_other_formulas": [{"formula": "ScPd3Au2", "space_group": "Cmmm", "share_of_atoms": 0.786, "formation_energy_eV_per_atom": -0.645, "structure_is_from": "Alexandria"}, {"formula": "ScAu4", "space_group": "I4/m", "share_of_atoms": 0.119, "formation_energy_eV_per_atom": -0.582, "structure_is_from": "the Materials Project"}, {"formula": "ScPd2Au5", "space_group": "Pbam", "share_of_atoms": 0.095, "formation_energy_eV_per_atom": -0.454, "structure_is_by_analogy": true}], "energy_above_that_mixture_meV_per_atom": 12}, "notes_on_the_results": {"notes": ["The relaxed crystal is itself among the listed phases, one from Alexandria.", "No lower state came from starting with parallel spins."]}, "run_times": {"relaxation_and_ground_state": ["The learned potential PET-MAD, first guess at the structure, which DFT may not use (12 atoms): 14 s on 4 vCPUs (Intel Xeon).", "r²SCAN single point, 2 runs (12 atoms): 15 s (144 k-points, light settings) and 17 s (54 k-points, spin-polarised) on 4 vCPUs.", "r²SCAN single point, 3 runs (12 atoms): from 9 s (144 k-points, spin-polarised, light settings) to 19 s (480 k-points) on 16 vCPUs (AMD EPYC), summing to 38 s.", "r²SCAN relaxation, 2 runs (12 atoms): 16 s (240 k-points, 5 steps) and 26 s (480 k-points, 4 steps) on 16 vCPUs (AMD EPYC).", "r²SCAN single point with band energies (12 atoms, 240 k-points, bands at 314 k-points): 40 s on 16 vCPUs (AMD EPYC).", "r²SCAN single point with density of states (12 atoms, 108 k-points, 864-point k-mesh for the density of states): 17 s on 16 vCPUs (AMD EPYC).", "r²SCAN+SOC single point with density of states (12 atoms, 108 k-points, 864-point k-mesh for the density of states): 58 s on 16 vCPUs (AMD EPYC).", "Together these used 55 vCPU-minutes."]}}